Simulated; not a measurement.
{"formula": "Sr3Co2IrO9", "space_group": "C2", "property": "band gap and magnetic moments under pressure", "method": {"name": "r²SCAN+U (U = 2.3 eV on Co), from cells of slightly less and more volume with the shape and atoms relaxed, at 0 K", "program": "dft", "known_error": "In our tests of r²SCAN on nine mostly stiff crystals without moments, the gap's dE/d ln V was on average 1.0 eV from the measured one and its dE/dP 7 meV per GPa, though a soft crystal's error per GPa can be many times that, and those tests say nothing of a magnet's slopes."}, "notes": ["The slopes leave out spin–orbit coupling, which can change them.", "The remaining notes are on the crystal's structure and ground state.", "The magnetic orders were compared without spin–orbit coupling, which is strong on Ir, and can change which is lowest.", "r²SCAN+U can choose the wrong magnetic order, or give one to a crystal that really has none.", "With a U, an order of the d orbitals can distort a crystal far more than it really does."], "caution": "Some of these results are doubtful; see the notes after them.", "values": {"gap_slope_with_pressure_meV_per_GPa": -0.8, "gap_slope_with_log_volume_eV": 0.12, "least_direct_gap_slope_with_log_volume_eV": 0.1, "log_moment_slope_with_log_volume": 0.19, "hydrostatic_bulk_modulus_GPa": 149}, "structure": {"cell": {"a": 9.669, "b": 5.518, "c": 6.781, "beta": 90.81}, "sites": [["Sr", "2a", 0, 0, 0], ["Sr", "4c", 0.1659, 0.4996, 0.3285], ["Co", "4c", 0.1666, 0.5018, 0.8509], ["Ir", "2b", 0, 0.0023, 0.5], ["O", "2a", 0, 0.4862, 0], ["O", "4c", 0.0831, 0.7583, 0.6638], ["O", "4c", 0.0864, 0.2526, 0.6593], ["O", "4c", 0.1597, 0.9996, 0.3349], ["O", "4c", 0.2464, 0.232, 0.0024]], "relaxed_in": "r²SCAN+U (U = 2.3 eV on Co)", "starting_structure": "a calculated one from the Alexandria database"}, "ground_state": {"method": "r²SCAN+U", "program": "dft", "energy_above_hull_meV_per_atom": 20, "band_gap_eV": 0.57, "band_gap_with_spin_orbit_eV": 0.48, "magnetic_order": "antiferromagnetic", "kind_of_order_is_decided_in_this_method": false}, "notes_on_the_results": {"notes": ["With 2% less and more volume (steps of 0.02 in ln V), and the shape and atoms relaxed, in the same magnetic order, the pressure changes by +3.15 and −2.81 GPa, which is a bulk modulus of 149 GPa. Each 1% of volume changes a by 0.38%, b by 0.27% and c by 0.35%, and the angles too.", "The r²SCAN+U gap changes by −1 meV when squeezed and by +4 meV when stretched, so dE/d ln V is 0.12 eV and dE/dP is −0.8 meV per GPa. The two sides differ, so that slope is rough.", "The gap stays direct, so the least direct gap has nearly the same slope.", "The integral of the spin density's size, which is 0.67 μB per atom, changes by −0.39% when squeezed and by +0.36% when stretched, so d ln m/d ln V is 0.19.", "A slope of under 1 eV in the volume is within the method's error, so even its sign is unsure.", "The remaining notes are on the crystal's structure and ground state.", "The crystal's relaxation began in space group P-3m1 with 15 atoms in the primitive cell, and didn't keep that symmetry.", "The crystal has moments on Ir, which has no U, and in our tests on such compounds the gap in r²SCAN+U was typically a third of HSE06's."]}, "run_times": {"this_property": ["r²SCAN+U relaxation in a fixed cell, 7 runs (30 atoms, 120 k-points, spin-polarised): from 37 s (1 step) to 7.0 min (8 steps) on 16 vCPUs, summing to 28 min.", "r²SCAN+U single point with band energies, 3 runs (30 atoms, 120 k-points, bands at 50 k-points, spin-polarised): 89 s to 2.5 min each on 16 vCPUs (Intel Xeon), summing to 5.5 min.", "Together these used 8.9 vCPU-hours."]}}